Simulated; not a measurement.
{"formula": "MgNb5Rh6", "space_group": "P2/m", "property": "orbital make-up of the electronic states", "method": {"name": "r²SCAN, with Löwdin's projections of the states", "program": "our DFT code", "known_error": "In our tests on 61 crystals, our DFT code and VASP agreed within 0.05 eV on a centre and 1 point on a share nine times in ten, but another choice of orbitals often changes a share by 10 to 60% of itself, and typically moves a centre by 0.1 eV, or by 0.3 for an early metal's d and 0.7 for a metal's p."}, "notes": ["Our DFT code projects the states on free atoms' orbitals, made orthogonal by Löwdin's method, and our own script averages over energy, so counts and shares are approximate.", "A shell's centre is the mean energy of the middle 80% of its filled states, over all its element's atoms, and its marks are the means around their 10% and 90% points. Its count includes its share of the bonds, so a formally empty shell has one too.", "Energies are from the Fermi level, and states are counted down to −12 eV, or −17 for Nb 4d. A shell may have gaps between its marks, so its centre is a mean and needn't be a level. Weight in a distant band can pull a mark far out, and the centre too.", "Densities of states are of both spins, and are converged to about 5%, except beside narrow peaks and in dips. Those at the Fermi level are averaged over about 0.1 eV, so beside a steep edge they take in its tail.", "The rest of the states lies in shells that aren't named, such as most elements' outer s, or in no orbital, as between the atoms. Most metals' empty p shells aren't projected on, so their neighbours' counts and shares take in part of that weight."], "caution": "The crystal's structure or ground state is in some doubt; see the notes after the results.", "structure": {"cell": {"a": 4.764, "b": 5.748, "c": 7.183, "beta": 107.63}, "sites": [["Mg", "1a", 0, 0, 0], ["Nb", "1b", 0, 0.5, 0], ["Nb", "2m", 0.2656, 0, 0.6632], ["Nb", "2n", 0.266, 0.5, 0.6488], ["Rh", "2j", 0.5, 0.2533, 0], ["Rh", "4o", 0.2364, 0.2492, 0.3227]], "relaxed_in": "r²SCAN", "starting_structure": "a calculated one from the Alexandria database"}, "values": {"filled_shells": {"Nb 4d": {"electrons_per_atom": 4.1, "centre_eV": -2.64, "lower_mark_eV": -4.9, "upper_mark_eV": -0.4}, "Rh 4d": {"electrons_per_atom": 8.3, "centre_eV": -3.04, "lower_mark_eV": -4.7, "upper_mark_eV": -1.2}}, "states_at_the_fermi_level_per_eV_per_atom": 0.68, "mean_states_per_eV_per_atom_in_ranges_from_the_fermi_level": {"−1.5 to 0 eV": 0.85, "−0.3 to 0 eV": 0.86, "0 to 0.3 eV": 0.61, "0 to 1.5 eV": 0.83}, "shares_at_the_fermi_level_percent": {"Nb 4d": 56, "Rh 4d": 30, "the rest": 14}, "states_at_the_fermi_level_per_eV_per_atom_of_its_element": {"Nb 4d": 0.91, "Rh 4d": 0.41}}, "ground_state": {"method": "r²SCAN", "program": "our DFT code", "energy_above_hull_meV_per_atom": 55, "magnetic_order": "antiferromagnetic"}, "notes_on_the_results": {"notes": ["Within 1.5 eV of the Fermi level the density of states, per eV and atom and averaged over about 0.1 eV, is highest (1.06) at the lower end of that range. Within 1.5 eV of the Fermi level it is lowest (0.60) at +0.15 eV.", "The remaining notes are on the crystal's structure and ground state.", "DFT often gives a metal weak moments that the real one lacks, so this one's may not be real."]}, "run_times": {"this_property": ["Our DFT code, r²SCAN single point with density of states (24 atoms, 120 k-points, 960-point k-mesh for the density of states, spin-polarised): 5.3 min on 16 vCPUs (AMD EPYC)."]}}